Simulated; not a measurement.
{"formula": "YInSnCl6", "space_group": "P312", "property": "spin–orbit splittings at the band edges", "method": {"name": "r²SCAN with spin–orbit coupling", "program": "dft", "known_error": "In our tests on 11 semiconductors with no atom heavier than tellurium, r²SCAN's split-off energies were typically 5% under the measured ones (in Carrier and Wei, arXiv:cond-mat/0403409), while its gaps are usually too narrow, and its spin splittings have had only one test against measurement (Sakano et al., arXiv:1205.3005)."}, "notes": ["The bands, and so the gap, were made self-consistent with spin–orbit coupling, with no atom moved.", "Coordinates of k are in the reciprocal axes of the conventional cell.", "The remaining notes are on the crystal's structure and ground state.", "The gap of a halide in r²SCAN+rVV10 is typically 25 to 35% too narrow, by our tests.", "With spin–orbit coupling a gap in r²SCAN+rVV10 is usually too narrow, so it needn't be nearer the real one than the gap without."], "structure": {"cell": {"a": 7.196, "c": 6.362}, "sites": [["Y", "1a", 0, 0, 0], ["In", "1d", "1/3", "2/3", 0.5], ["Sn", "1e", "2/3", "1/3", 0], ["Cl", "6l", 0.3137, 0.0258, 0.2375]], "relaxed_in": "r²SCAN+rVV10", "starting_structure": "a calculated one from the Alexandria database"}, "values": {"r²SCAN_gap_without_the_coupling_eV": 3.56, "r²SCAN_gap_with_the_coupling_eV": 3.39, "valence_top_at": "near k = (0, 0, 0.04)", "conduction_bottom_at": "near k = (0.33, 0.33, 0.08)", "valence_spin_splitting_meV": 5, "valence_spin_splitting_coefficient_α_eV_Å": 0.06, "conduction_spin_splitting_meV": 220}, "ground_state": {"method": "r²SCAN+rVV10", "program": "dft", "energy_above_hull_meV_per_atom": 63, "magnetic_order": "none"}, "notes_on_the_results": {"notes": ["Without the coupling, neither edge is a threefold level that lies clear of the other bands, so no split-off energy is given.", "Spins at the valence edge: the band's two branches lie 5.0 meV apart. The edge lies 0.041 Å⁻¹ from Γ, where time reversal makes them meet, and under 1 meV higher than the band there. Near Γ they part by 2αk, with a linear coefficient α of 0.06 eV Å along [0 0 1] and under 0.05 across it. The spins point towards the point or away from it, in a radial pattern, one way where k lies along [0 0 1] and the other way where it lies across that. Their component along any one axis makes up at most 60% of their squared length, with each direction of k weighted by its splitting squared. Rashba's pattern makes up 0% of the spins' squared length, with the same weights.", "Spins at the conduction edge: the next level's spin isn't opposed to the edge's. The edge and the nearest level with an opposed spin lie 215 meV apart, with their spins along [0 0 1]. The edge is a valley away from the k-points at which time reversal makes them meet, so it has no linear coefficient. Of such points the band comes nearest to the edge at Γ, 111 meV higher, near which its branches part by 2αk, with α of 0.22 eV Å across [0 0 1] and next to nothing along it."]}, "run_times": {"this_property": ["r²SCAN single point, 2 runs (9 atoms): 10 s (4×4×4 k-mesh) and 15 s (150 k-points) on 4 vCPUs (Intel Xeon).", "r²SCAN single point with band energies, 2 runs (9 atoms, 4×4×4 k-mesh): 6 s (bands at 9 k-points) and 11 s (bands at 48 k-points) on 4 vCPUs (AMD EPYC).", "r²SCAN+SOC single point with band energies (9 atoms, 4×4×4 k-mesh, with a search for the band edges over many further k-points): 20 s on 16 vCPUs (AMD EPYC).", "Together these used 8.1 vCPU-minutes."]}}